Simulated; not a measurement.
{"formula": "La4Mg3Ir2", "space_group": "P2/m", "property": "orbital make-up of the electronic states", "method": {"name": "r²SCAN, with Löwdin's projections of the states", "program": "our DFT code", "known_error": "In our tests on 61 crystals, our DFT code and VASP agreed within 0.05 eV on a centre and 1 point on a share nine times in ten, but another choice of orbitals often changes a share by 10 to 60% of itself, and typically moves a centre by 0.1 eV, or by 0.3 for an early metal's d and 0.7 for a metal's p."}, "notes": ["Our DFT code projects the states on free atoms' orbitals, made orthogonal by Löwdin's method, and our own script averages over energy, so counts and shares are approximate.", "A shell's centre is the mean energy of the middle 80% of its filled states, over all its element's atoms, and its marks are the means around their 10% and 90% points. Its count includes its share of the bonds, so a formally empty shell has one too.", "Energies are from the Fermi level, and states are counted down to −12 eV, or −17 for La 5d. A shell may have gaps between its marks, so its centre is a mean and needn't be a level. Weight in a distant band can pull a mark far out, and the centre too.", "Densities of states are of both spins, and are converged to about 5%, except beside narrow peaks and in dips. Those at the Fermi level are averaged over about 0.1 eV, so beside a steep edge they take in its tail.", "The rest of the states lies in shells that aren't named, such as most elements' outer s, or in no orbital, as between the atoms. Most metals' empty p shells aren't projected on, so their neighbours' counts and shares take in part of that weight.", "The d shell of La is wide enough to take in part of the neighbours' states, so its weight in the filled states and at the Fermi level can be too high.", "The f shell of La is empty in the free atom, so its count is mixed in from other states, and its weight in the filled states and at the Fermi level depends much on the projection.", "These states are calculated without spin–orbit coupling, which would split Ir 5d."], "values": {"filled_shells": {"La 5d": {"electrons_per_atom": 2.5, "centre_eV": -1.92, "lower_mark_eV": -3.8, "upper_mark_eV": -0.3}, "La 4f": {"electrons_per_atom": 0.2, "centre_eV": -1.77, "lower_mark_eV": -3.4, "upper_mark_eV": -0.2}, "Ir 5d": {"electrons_per_atom": 8.1, "centre_eV": -2.58, "lower_mark_eV": -3.6, "upper_mark_eV": -1.4}}, "states_at_the_fermi_level_per_eV_per_atom": 0.64, "mean_states_per_eV_per_atom_in_ranges_from_the_fermi_level": {"−1.5 to 0 eV": 0.68, "−0.3 to 0 eV": 0.72, "0 to 0.3 eV": 0.72, "0 to 1.5 eV": 0.79}, "shares_at_the_fermi_level_percent": {"La 5d": 59, "Ir 5d": 8, "La 4f": 6, "the rest": 27}, "states_at_the_fermi_level_per_eV_per_atom_of_its_element": {"La 5d": 0.85, "La 4f": 0.08, "Ir 5d": 0.24}}, "structure": {"cell": {"a": 7.806, "b": 3.974, "c": 8.501, "beta": 106.78}, "sites": [["La", "2m", 0.0806, 0, 0.7163], ["La", "2m", 0.3993, 0, 0.171], ["Mg", "1b", 0, 0.5, 0], ["Mg", "2n", 0.3072, 0.5, 0.5169], ["Ir", "2n", 0.3214, 0.5, 0.8735]], "relaxed_in": "r²SCAN", "starting_structure": "a calculated one, made by putting other elements into a structure from the Materials Project or the Crystallography Open Database and relaxing it with the learned potential PET-OMat"}, "ground_state": {"method": "r²SCAN", "program": "our DFT code", "energy_above_hull_meV_per_atom": 35, "magnetic_order": "none"}, "notes_on_the_results": {"notes": ["Within 1.5 eV of the Fermi level the density of states, per eV and atom and averaged over about 0.1 eV, is highest (1.06) at −1.45 eV. Within 1.5 eV of the Fermi level it is lowest (0.31) at −0.95 eV."]}, "run_times": {"this_property": ["Our DFT code, r²SCAN single point with density of states (9 atoms, 225 k-points, 1,224-point k-mesh for the density of states): 31 s on 16 vCPUs (AMD EPYC)."]}}